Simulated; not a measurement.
{"formula": "BeO", "space_group": "P6_3mc", "property": "the electronic and static permittivities, Born charges and optical vibrations at Γ", "method": {"name": "the dielectric response, starting from the crystal as relaxed in r²SCANh", "program": "our DFT code", "run_in": "r²SCANh", "as_run": ["Our DFT code calculated the response to a field and the vibrations at Γ by perturbation theory in r²SCANh, for the relaxed crystal."], "by_quantity": ["birefringence: r²SCANh, of the electrons alone, at long wavelengths; in size", "refractive index: r²SCANh, of the electrons alone, at long wavelengths"], "in_general": "Perturbation theory gives the electronic permittivity and, except in most magnets, the Born charges. Where it can't take the ground state's functional, another stands in. Harmonic vibrations give the ions' part. Against measurements, r²SCAN's electronic permittivity was typically 5% off (HSE06's 2%), at worst 31% high or 66% low, and the top frequency 3%. Across 120 crystals, r²SCAN's static permittivity was typically 4% off below 20, and 21% above. Our DFT code gives the electrons' response and force constants. A repeat uses VASP. Our own scripts take slopes where runs give only forces or Berry phases, impose symmetry and sum rules, find the modes, and apply Gonze and Lee's formulas."}, "notes": ["Our DFT code calculated the response to a field and the vibrations at Γ by perturbation theory in r²SCANh, for the relaxed crystal."], "values": {"electronic_permittivity": 2.9, "static_permittivity": 6.9, "refractive_index": 1.704, "birefringence": 0.016, "lowest_optical_vibration_at_Γ_in_cm⁻¹": 343, "highest_vibration_at_Γ_without_the_longitudinal_shift_in_cm⁻¹": 906, "highest_vibration_at_Γ_with_the_longitudinal_shift_in_cm⁻¹": 1126}, "structure": {"cell": {"a": 2.684, "c": 4.359}, "sites": [["Be", "2b", "1/3", "2/3", 0], ["O", "2b", "1/3", "2/3", 0.3778]], "relaxed_in": "r²SCANh", "starting_structure": "a measured one from the Crystallography Open Database"}, "notes_on_the_results": {"notes": ["Electronic permittivity ε∞, with the ions held: 2.88 in the plane of a and b and 2.94 along c, with a mean of 2.90. Well below the gap and above the vibrations, the mean gives a refractive index of 1.704, and the birefringence is 0.016, with the higher index for a field along c.", "Born charges in e, as means over directions: Be +1.83, O −1.83. For a shift and a field along c they are +1.87 and −1.87.", "Static permittivity, with the ions free and the cell held: 6.60 in the plane of a and b and 7.37 along c, with a mean of 6.86. Of the 3.95 that the ions add to the mean, 2.48 comes from the vibration at 745 cm⁻¹ (kinetic energy 64% Be and 36% O) and 1.48 from that at 703 cm⁻¹ (64% Be and 36% O). The polar vibrations' mean frequency, weighted by what each adds and taken over inverse squares, is 728 cm⁻¹.", "Optical vibrations at Γ, without the longitudinal shift, in cm⁻¹: 343 (×2), 703*, 704 (×2), 731, 745* (×2), 906. Those marked * are infrared-active. The lowest one's kinetic energy is 67% O and 33% Be, and the highest one's 93% Be. With the field that a long polar wave brings, the highest frequency in any direction is 1126 cm⁻¹, and that vibration's kinetic energy is 64% Be and 36% O."]}, "run_times": {"this_calculation": ["Our DFT code, r²SCANh DFPT Γ-point phonons with their ground state (4 atoms, 486 k-points): 1.9 min on 16 vCPUs (Intel Xeon).", "Our DFT code, r²SCANh single point (4 atoms, 144 k-points): 2 s on 16 vCPUs (Intel Xeon).", "Our DFT code, r²SCANh DFPT permittivity and Born charges with their ground state (4 atoms, 144 k-points): 25 s on 16 vCPUs (Intel Xeon).", "Together these used 37 vCPU-minutes."]}}